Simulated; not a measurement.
{"formula": "NaInSe2", "space_group": "R-3m", "property": "an insulator's gap by self-consistent GW, with excitons in the screening", "method": {"name": "QSGW with the vertex, starting from the crystal as relaxed in r²SCAN", "program": "VASP 6.6.1; our DFT code", "as_run": ["QSGW with the vertex, by VASP on top of our DFT code's G₀W₀, on the structure that r²SCAN relaxed in our DFT code, without spin–orbit coupling or phonons. Starting from HSE06, the levels and orbitals are iterated in both G and the screening, first plainly and then with the attraction between electrons and holes in the screening."], "by_quantity": ["band gap, least direct gap: QSGW with the vertex"], "in_general": "Quasiparticle self-consistent GW, with a vertex that adds the attraction between electrons and holes to its screening, and so removes most of plain QSGW's excess. A like method missed measured gaps by 0.3 eV on average over 101 crystals (Großmann and colleagues, 2025). Spin–orbit coupling and phonons, which both narrow gaps, are left out. Our DFT code calculates the first step and VASP the further cycles. Our own scripts extrapolate the first step in plane waves and k-points, add the cycles' change, corrected for their coarse mesh, and interpolate onto denser bands."}, "notes": ["QSGW with the vertex, by VASP on top of our DFT code's G₀W₀, on the structure that r²SCAN relaxed in our DFT code, without spin–orbit coupling or phonons. Starting from HSE06, the levels and orbitals are iterated in both G and the screening, first plainly and then with the attraction between electrons and holes in the screening.", "The attraction between electrons and holes makes the electrons screen more strongly, and that is what narrows the gap."], "caution": "Some of these results are doubtful; see the notes after them.", "structure": {"cell": {"a": 3.997, "c": 20.88}, "sites": [["Na", "3a", 0, 0, 0], ["In", "3b", 0, 0, 0.5], ["Se", "6c", 0, 0, 0.2406]], "relaxed_in": "r²SCAN", "starting_structure": "a measured one from the Crystallography Open Database"}, "values": {"band_gap_by_QSGW_with_the_vertex_in_eV": 2.41, "least_direct_gap_by_QSGW_with_the_vertex_in_eV": 2.59}, "notes_on_the_results": {"notes": ["Band gap by QSGW with the vertex: 2.41 eV, indirect, from a point near k = (0, 0.13, 1.04) to Γ. The least direct gap is 2.59 eV, at Γ. Here k is in the reciprocal axes of the conventional cell.", "Between the two edge states HSE06 gives a gap of 1.96 eV, one step of GW from it gives 2.43, QSGW gives 2.64 and QSGW with the vertex gives 2.41.", "Spin–orbit coupling narrows r²SCAN's gap by 0.04 eV, which isn't included."], "on_the_method": {"caveats": ["The vertex's step is from 16 k-points, with 16 filled bands and 39 empty ones. The numerical error is about ±0.15 eV, its largest part from interpolating between the mesh's k-points."], "uncertainty_of_the_calculation": {"band gap": "0.15 eV"}}}, "run_times": {"this_calculation": ["Our DFT code, G₀W₀@HSE06 quasiparticle energies with their ground state, 2 runs (4 atoms, 246 bands, 100 eV screening cutoff): 2.2 min (49 k-points) and 7.7 min (108 k-points) on 4 vCPUs (Intel Xeon).", "Our DFT code, G₀W₀@r²SCAN quasiparticle energies with their ground state, 4 runs (4 atoms, 4 k-points): from 6 s (246 bands, 100 eV screening cutoff) to 5.2 min (1,780 bands, 400 eV screening cutoff) on 4 vCPUs (Intel Xeon), summing to 6.8 min.", "Our DFT code, r²SCAN single point with band energies, 3 runs (4 atoms, 108 k-points): from 2 s (bands at 4 k-points) to 4 s (bands at 21 k-points) on 4 vCPUs, summing to 9 s.", "Our DFT code, r²SCAN+SOC single point with band energies (4 atoms, 108 k-points, with a search for the band edges over many further k-points): 21 s on 16 vCPUs (Intel Xeon)."]}}